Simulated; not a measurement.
{"series": "an adatom's exchange into the top layer, as the dopant changes (its sublattice: cation sites; crystal: InAs; face: (110); cover: none)", "what_changes": "the dopant", "about": "These values are gathered from the members' own records, and the series may have further members that aren't given here. A pair of members is compared in the methods that have both. The methods disagree on it if two put it in opposite orders, each by more than any stated margin, and it's otherwise too close to tell if one is within that margin. Signs are counted likewise. A percentage is null where the mean size is within the margin. Agreement between methods doesn't show that they're right.", "quantities": [{"quantity": "the barrier from the lowest earlier minimum on the surface to the saddle, in eV"}, {"quantity": "the largest rise on the whole way from the reactants to the products, any desorption included, in eV"}, {"quantity": "the reaction energy, in eV", "methods_and_checks": ["Plane-wave PAW DFT on slabs in the DFT code, with no zero-point terms. A learned potential proposed the structures, r²SCAN+rVV10 converged them, and any other method is a single point on those. This sort of step hasn't been checked against measurements. Where 17 of our saddles' energies from the gas were set against experiments, mostly for small molecules on silicon and metals, r²SCAN+rVV10 was off by 0.38 eV on average (70% of their mean size), and too low in 16. On the same structures the error was 0.30 eV (55%) in rev-vdW-DF2, 0.28 eV (51%) in RPBE. RPBE has no dispersion term, so can put a state that dispersion binds, as it does a large adsorbed molecule, far too high. The methods' agreement is therefore also counted without it."], "members": [{"member": "Al", "note": "Its own record lists a doubt. The program warned of one of its states in HSE06-D3(BJ).", "r²SCAN+rVV10": -0.96, "HSE06-D3(BJ)": -0.93, "rev-vdW-DF2": -0.93, "RPBE": -0.99}, {"member": "Be", "r²SCAN+rVV10": -1.83, "HSE06-D3(BJ)": -1.82, "rev-vdW-DF2": -1.92, "RPBE": -1.97, "ωB97M-V": -1.52}, {"member": "Ga", "r²SCAN+rVV10": -0.44, "HSE06-D3(BJ)": -0.4, "rev-vdW-DF2": -0.39, "RPBE": -0.47}, {"member": "Mg", "r²SCAN+rVV10": -0.71, "HSE06-D3(BJ)": -0.76, "rev-vdW-DF2": -0.66, "RPBE": -0.51}, {"member": "Si", "r²SCAN+rVV10": -1.04, "HSE06-D3(BJ)": -1.14, "rev-vdW-DF2": -1.29, "RPBE": -1.39}, {"member": "Sn", "r²SCAN+rVV10": -0.43, "HSE06-D3(BJ)": -0.5, "rev-vdW-DF2": -0.54, "RPBE": -0.64}, {"member": "Zn", "r²SCAN+rVV10": -0.57, "HSE06-D3(BJ)": -0.52, "rev-vdW-DF2": -0.5, "RPBE": -0.48}], "agreement": {"margin": 0.03, "all methods but RPBE": {"on_each_member's_sign": {"agree": 7, "disagree": 0}, "on_each_pair's_order": {"agree": 19, "disagree": 1, "too_close_to_tell": 1}}, "all methods": {"on_each_member's_sign": {"agree": 7, "disagree": 0}, "on_each_pair's_order": {"agree": 16, "disagree": 2, "too_close_to_tell": 3}}, "HSE06-D3(BJ) against r²SCAN+rVV10": {"on_each_member's_sign": {"agree": 7, "disagree": 0}, "on_each_pair's_order": {"agree": 19, "disagree": 0, "too_close_to_tell": 2}, "mean_difference": -0.0129, "mean_absolute_difference_as_percent_of_the_mean_size": 5.9, "mean_absolute_difference_in_changes_between_members_as_percent_of_their_mean_size": 13.0}, "rev-vdW-DF2 against r²SCAN+rVV10": {"on_each_member's_sign": {"agree": 7, "disagree": 0}, "on_each_pair's_order": {"agree": 19, "disagree": 1, "too_close_to_tell": 1}, "mean_difference": -0.0357, "mean_absolute_difference_as_percent_of_the_mean_size": 10.9, "mean_absolute_difference_in_changes_between_members_as_percent_of_their_mean_size": 24.5}, "RPBE against r²SCAN+rVV10": {"on_each_member's_sign": {"agree": 7, "disagree": 0}, "on_each_pair's_order": {"agree": 16, "disagree": 2, "too_close_to_tell": 3}, "mean_difference": -0.0671, "mean_absolute_difference_as_percent_of_the_mean_size": 17.6, "mean_absolute_difference_in_changes_between_members_as_percent_of_their_mean_size": 40.8}}}]}